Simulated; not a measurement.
{"formula": "Ti2Pt2AlSb", "space_group": "I-42d", "property": "infrared spectrum", "method": {"name": "r²SCAN, from the harmonic vibrations at Γ and the Born charges", "program": "dft", "known_error": "In our tests of r²SCAN on 200 measured infrared and Raman lines of 41 crystals, half of the frequencies were within 1.6% and nine in ten within 7%, soft ones worst, but no intensity was compared with a measurement."}, "notes": ["By symmetry, the optical modes are 2A1 + 4B1, seen in Raman spectra alone; 4B2 + 10E, seen in both Raman and infrared spectra; and 3A2, seen in neither.", "Only a few kinds of bond are examined in naming a mode's motion, so it may also stretch others.", "The lines are at their harmonic, transverse frequencies. Stability away from Γ wasn't calculated. Intensities are areas, averaged over directions and for a mole of the formula as it's written. A relative one has the largest as 100, and is null where symmetry forbids the line. Brackets give the direction of the field that is absorbed. Only the main shares of the kinetic energy are given.", "The values leave out spin–orbit coupling.", "The remaining notes are on the crystal's structure and ground state.", "In an intermetallic compound, boride, carbide or silicide of a transition metal, the gap in r²SCAN can be too wide as well as too narrow.", "With spin–orbit coupling a gap in r²SCAN is usually too narrow, so it needn't be nearer the real one than the gap without."], "values": {"infrared_active_lines": 14, "strongest_line_cm-1": 214, "its_intensity_km_per_mol": 781, "total_intensity_km_per_mol": 1860, "highest_polar_longitudinal_frequency_cm-1": 338, "lines": [{"frequency_cm-1": 97, "symmetry": "E (⊥ c)", "relative_intensity": 0, "raman_active": true, "kinetic_energy": "Pt 72%, Sb 26%"}, {"frequency_cm-1": 107, "symmetry": "E (⊥ c)", "relative_intensity": 0, "raman_active": true, "kinetic_energy": "Pt 89%"}, {"frequency_cm-1": 112, "symmetry": "B1", "relative_intensity": null, "raman_active": true, "kinetic_energy": "Pt 57%, Sb 39%"}, {"frequency_cm-1": 117, "symmetry": "B2 (∥ c)", "relative_intensity": 2, "raman_active": true, "kinetic_energy": "Pt 79%, Sb 20%"}, {"frequency_cm-1": 127, "symmetry": "A2", "relative_intensity": null, "raman_active": false, "kinetic_energy": "Pt 100%"}, {"frequency_cm-1": 128, "symmetry": "A1", "relative_intensity": null, "raman_active": true, "kinetic_energy": "Pt 99%"}, {"frequency_cm-1": 145, "symmetry": "A2", "relative_intensity": null, "raman_active": false, "kinetic_energy": "Pt 98%"}, {"frequency_cm-1": 149, "symmetry": "E (⊥ c)", "relative_intensity": 0, "raman_active": true, "kinetic_energy": "Sb 51%, Pt 23%, Ti 23%", "motion": "stretches Pt–Sb"}, {"frequency_cm-1": 162, "symmetry": "B1", "relative_intensity": null, "raman_active": true, "kinetic_energy": "Sb 41%, Pt 39%, Ti 15%", "motion": "stretches Pt–Sb"}, {"frequency_cm-1": 167, "symmetry": "E (⊥ c)", "relative_intensity": 2, "raman_active": true, "kinetic_energy": "Sb 63%, Pt 19%, Ti 17%", "motion": "stretches Pt–Sb"}, {"frequency_cm-1": 181, "symmetry": "B2 (∥ c)", "relative_intensity": 2, "raman_active": true, "kinetic_energy": "Sb 61%, Pt 36%", "motion": "stretches Pt–Sb"}, {"frequency_cm-1": 203, "symmetry": "E (⊥ c)", "relative_intensity": 7, "raman_active": true, "kinetic_energy": "Ti 71%, Al 25%"}, {"frequency_cm-1": 214, "symmetry": "E (⊥ c)", "relative_intensity": 100, "raman_active": true, "kinetic_energy": "Ti 53%, Pt 25%"}, {"frequency_cm-1": 226, "symmetry": "B2 (∥ c)", "relative_intensity": 70, "raman_active": true, "kinetic_energy": "Ti 70%, Pt 22%"}, {"frequency_cm-1": 226, "symmetry": "B1", "relative_intensity": null, "raman_active": true, "kinetic_energy": "Ti 52%, Al 25%, Sb 19%"}, {"frequency_cm-1": 253, "symmetry": "E (⊥ c)", "relative_intensity": 22, "raman_active": true, "kinetic_energy": "Ti 71%, Al 20%"}, {"frequency_cm-1": 258, "symmetry": "A1", "relative_intensity": null, "raman_active": true, "kinetic_energy": "Ti 99%"}, {"frequency_cm-1": 259, "symmetry": "A2", "relative_intensity": null, "raman_active": false, "kinetic_energy": "Ti 98%"}, {"frequency_cm-1": 275, "symmetry": "E (⊥ c)", "relative_intensity": 9, "raman_active": true, "kinetic_energy": "Ti 82%"}, {"frequency_cm-1": 307, "symmetry": "B2 (∥ c)", "relative_intensity": 2, "raman_active": true, "kinetic_energy": "Al 87%"}, {"frequency_cm-1": 308, "symmetry": "E (⊥ c)", "relative_intensity": 5, "raman_active": true, "kinetic_energy": "Al 73%, Ti 24%"}, {"frequency_cm-1": 335, "symmetry": "E (⊥ c)", "relative_intensity": 16, "raman_active": true, "kinetic_energy": "Al 58%, Ti 40%"}, {"frequency_cm-1": 341, "symmetry": "B1", "relative_intensity": null, "raman_active": true, "kinetic_energy": "Al 69%, Ti 29%"}]}, "structure": {"cell": {"a": 6.091, "c": 12.174}, "sites": [["Ti", "8c", 0, 0, 0.2446], ["Pt", "8d", 0.2363, 0.25, 0.125], ["Al", "4a", 0, 0, 0], ["Sb", "4b", 0, 0, 0.5]], "relaxed_in": "r²SCAN", "starting_structure": "a calculated one from the Open Quantum Materials Database"}, "ground_state": {"method": "r²SCAN", "program": "dft", "energy_above_hull_meV_per_atom": 0, "magnetic_order": "none"}, "notes_on_the_results": {"notes": ["The Born charges, as means over directions and each element's atoms, are 2.79 for Ti, −4.26 for Pt, 1.65 for Al and 1.29 for Sb. A line's dipole needn't follow from the mean Born charges, since their principal values run from 2.25 to 3.36 for Ti."]}, "run_times": {"this_property": ["r²SCAN DFPT Γ-point phonons, permittivity and Born charges with their ground state (12 atoms, 5×5×5 k-mesh, further k-points of its own for the field's response): 71 s on 16 vCPUs (Intel Xeon)."]}}